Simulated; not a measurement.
{"material": "VSi₂ on ZnS(110)", "family": "semiconductors under one contact", "design": {"semiconductor": "ZnS", "face": "(110)", "contact": "VSi2"}, "name": "VSi₂ on ZnS(110)", "semiconductor": "ZnS", "semiconductor_face": "(110)", "contact": "VSi2", "contact_structure": "CrSi₂ type", "contact_space_group": "P6_222", "spin": "none, so any magnetic order is left out", "terminating_element": null, "segregated_element": null, "method": "Periodic cells of alternating semiconductor and contact, each with two interfaces and its own orientation of the contact, which takes the strain. The learned potential PET-MAD chose each cell's endings and arrangement. Our DFT code then relaxed all but the semiconductor's middle in r²SCAN (PAW, 480 eV). A barrier joins r²SCAN's Fermi level to the bulk's HSE06 band edges through the electrostatic potential in that middle, with spin–orbit coupling in the valence edge. It and the interface energy are means of the cell's two interfaces. The interface energy is against the bulk semiconductor and the strained contact, whose strain energy is the learned potential's, at the chemical potentials given, which are in the middle of any range that is left free, and against the pure element for any added atoms. That with no reservoir has each cell at the potentials that favour it least, of those that the two crystals allow. A relaxation has settled once its forces are under 0.12 eV/Å and the next step promises under 0.03 eV, or once they are under 0.35 eV/Å and two steps have gained under 0.03 eV.", "check_against_measurements": {"summary": "The calculated electron barriers were compared with 84 published values, for cleanly laid metals and a few silicides on 16 semiconductors, and their difference between two semiconductors under one contact was 0.42 eV off (root mean square), or 0.38 eV without two partly finished cases. Diamond, SiC, GaN and ZnO were then set aside, as their barriers had been 0.6 to 1.2 eV off in separate checks of changing the contact, and on the other eleven it was 0.30 eV off, against 0.58 eV for predicting none, with barriers that were 0.16 eV too low on average, and nearly 0.4 eV on ZnS, ZnTe and CdTe. The difference between two contacts on one III–V crystal was worse than predicting none, and so was that between two nitrides or other such compounds on Si or Ge. On Ge, counting a later comparison, six of the seven contacts that were calculated under 0.35 eV measure 0.49 to 0.60. The ordered alloys, InAs, GaSb, AlSb, AlP, BP, BAs, BeTe, CdSe, the polar faces of CdS, compound contacts on any of these but Si and Ge, hole barriers, interface energies and the effect of changing the face are unchecked.", "properties": {"electron barrier": {"bar": "missed, with an error in a change of 0.42 eV, against a bar of 0.40 and 1.50 for predicting no change, once two partly finished cases are counted", "least_change_taken_as_resolved": "0.45 eV"}}, "failed": {"a barrier's change between two contacts on one III–V crystal": "an error in a change of 0.22 eV, against a bar of 0.40 and 0.17 for predicting no change", "a barrier's change between two nitrides or other such compounds on Si or Ge": "an error in a change of 0.36 eV, against a bar of 0.40 and 0.26 for predicting no change"}}, "notes": ["every interface is clean and at 0 K; the search lets the outer 3 to 4 Å of each crystal mix, which for a reactive metal can take up most or all of the contact, as that may be only 11 Å thick", "the search is short and can miss the lowest arrangement, and the barriers have no image lowering or band bending", "the k-mesh is shifted to leave out the zone's centre, so states at a band's very edge aren't sampled; a negative barrier means that the Fermi level lies in the band, and its size is rough", "VASP supplied the band edges' small steps from the k-mesh to the true extrema, and the spin–orbit shift"], "caution": "Some of these results are doubtful; see the notes after them.", "electron_barrier_eV": 1.8, "hole_barrier_eV": 1.56, "hse06_band_gap_eV": 3.36, "interface_energy_J_per_m2": 1.71, "interface_energy_with_no_reservoir_J_per_m2": 2.61, "values_are": "means over the cells", "cells_without_a_result": 0, "barrier_standard_error_eV": 0.13, "barrier_standard_error_is": "from these cells' scatter", "chemical_potentials_against_the_elements_eV": {"Zn": -0.98, "S": -0.98, "V": -0.7, "Si": -0.35}, "cells": [{"contact_face": "(10-10)", "contact_strains_percent": [-1.6, -2.9], "area_angstrom2": 82.1, "formula": "S57Si56V34Zn52", "electron_barrier_eV": 1.68, "hole_barrier_eV": 1.68, "interface_energy_J_per_m2": 1.86, "k_mesh": [4, 4, 1], "largest_force_eV_per_angstrom": 0.11, "relaxation_settled": true, "thickest_mixed_layer_angstrom": 0.1, "contact_atoms": 90, "contact_atoms_over_3.6_angstrom_from_the_semiconductors": 59, "structure_from_the_learned_potential": {"lattice_angstrom": [[7.62, 0.0, 0.0], [0.0, 10.776, 0.0], [2.186, 2.02, 40.051]], "species": ["V", "V", "V", "Si", "Si", "Si", "Si", "Si", "Si", "Si", "Si", "Si", "V", "V", "V", "V", "V", "V", "Si", "S", "Si", "S", "Zn", "S", "S", "Zn", "S", "Zn", "Zn", "Zn", "S", "S", "S", "S", "Zn", "Zn", "S", "S", "Zn", "Zn", "S", "S", "Zn", "Zn", "Zn", "Zn", "Zn", "Zn", "S", "S", "S", "S", "S", "S", "S", "S", "Zn", "Zn", "Zn", "Zn", "S", "S", "S", "S", "Zn", "Zn", "Zn", "Zn", "S", "S", "S", "S", "Zn", "Zn", "Zn", "Zn", "S", "S", "S", "S", "Zn", "Zn", "Zn", "Zn", "S", "S", "S", "S", "Zn", "Zn", "Zn", "Zn", "S", "S", "S", "S", "Zn", "Zn", "Zn", "Zn", "S", "S", "S", "S", "Zn", "Zn", "Zn", "Zn", "S", "S", "S", "S", "Zn", "Zn", "Zn", "Zn", "S", "Zn", "Zn", "Zn", "Zn", "S", "S", "S", "S", "S", "Zn", "S", "S", "V", "V", "V", "V", "V", "V", "V", "Si", "Si", "Si", "Si", "Si", "Si", "Si", "Si", "Si", "V", "V", "V", "Si", "Si", "Si", "Si", "Si", "Si", "Si", "Si", "Si", "V", "V", "V", "V", "V", "V", "Si", "Si", "Si", "Si", "Si", "Si", "Si", "Si", "Si", "V", "V", "V", "Si", "Si", "Si", "Si", "Si", "Si", "Si", "Si", "Si", "V", "V", "V", "V", "V", "V", "Si", "Si", "Si", "Si", "Si", "Si", "Si", "Si", "Si"], "cartesian_positions_angstrom": [[2.485, 4.497, -17.386], [4.992, 0.893, -17.346], [7.565, 8.103, -17.276], [6.033, 3.008, -16.814], [6.524, 5.919, -16.707], [1.447, 2.385, -16.712], [1.005, 10.254, -16.658], [3.518, 6.593, -16.536], [3.99, 9.529, -16.504], [3.76, 2.673, -16.105], [1.181, 6.203, -16.077], [6.325, 9.972, -16.067], [0.107, 4.077, -15.512], [5.364, 7.722, -15.416], [2.662, 0.622, -15.365], [2.148, 8.334, -15.36], [4.88, 4.755, -15.363], [7.374, 1.343, -15.352], [2.446, 4.293, -14.871], [7.495, 8.424, -14.828], [5.035, 0.849, -14.749], [6.119, 3.089, -14.023], [3.677, 9.712, -13.668], [1.351, 1.202, -13.582], [5.559, 6.47, -13.415], [0.218, 5.579, -13.321], [2.05, 7.084, -13.204], [3.582, 5.393, -13.022], [1.78, 2.525, -11.594], [5.825, 3.008, -11.455], [7.537, 9.451, -11.519], [3.854, 9.419, -11.394], [0.159, 4.206, -11.382], [3.707, 3.916, -11.32], [1.826, 8.268, -11.212], [5.749, 8.095, -11.28], [5.759, 1.449, -9.674], [1.862, 1.311, -9.604], [7.569, 10.715, -9.611], [3.854, 10.886, -9.573], [5.697, 6.655, -9.494], [1.93, 6.772, -9.446], [3.763, 5.347, -9.444], [0.056, 5.423, -9.41], [1.893, 2.642, -7.658], [5.724, 2.68, -7.665], [5.706, 8.087, -7.621], [1.919, 8.151, -7.576], [3.835, 9.491, -7.665], [7.6, 9.449, -7.635], [0.012, 4.019, -7.583], [3.796, 3.993, -7.58], [5.709, 6.736, -5.72], [5.718, 1.357, -5.736], [1.911, 6.749, -5.713], [1.903, 1.335, -5.724], [-0.008, -0.001, -5.713], [0.004, 5.399, -5.698], [3.82, 0.006, -5.713], [3.806, 5.387, -5.703], [0.0, 9.429, -3.81], [0.0, 4.041, -3.81], [3.81, 9.429, -3.81], [3.81, 4.041, -3.81], [1.905, 2.694, -3.81], [1.905, 8.082, -3.81], [5.715, 2.694, -3.81], [5.715, 8.082, -3.81], [1.905, 1.347, -1.905], [1.905, 6.735, -1.905], [5.715, 1.347, -1.905], [5.715, 6.735, -1.905], [3.81, 5.388, -1.905], [3.81, 0.0, -1.905], [7.62, 5.388, -1.905], [7.62, 0.0, -1.905], [3.81, 4.041, 0.0], [3.81, 9.429, 0.0], [0.0, 4.041, 0.0], [0.0, 9.429, 0.0], [5.715, 8.082, 0.0], [5.715, 2.694, 0.0], [1.905, 8.082, 0.0], [1.905, 2.694, 0.0], [5.715, 6.735, 1.905], [5.715, 1.347, 1.905], [1.905, 6.735, 1.905], [1.905, 1.347, 1.905], [0.0, 0.0, 1.905], [0.0, 5.388, 1.905], [3.81, 0.0, 1.905], [3.81, 5.388, 1.905], [0.0, 9.429, 3.81], [0.0, 4.041, 3.81], [3.81, 9.429, 3.81], [3.81, 4.041, 3.81], [1.905, 2.694, 3.81], [1.905, 8.082, 3.81], [5.715, 2.694, 3.81], [5.715, 8.082, 3.81], [1.903, 1.32, 5.675], [1.927, 6.798, 5.785], [5.712, 1.363, 5.754], [5.699, 6.724, 5.716], [3.79, 5.402, 5.702], [3.82, -0.029, 5.736], [0.026, 5.456, 5.656], [-0.015, -0.023, 5.725], [7.562, 9.285, 7.566], [0.032, 4.152, 7.564], [3.866, 9.38, 7.656], [3.782, 4.08, 7.64], [5.759, 2.805, 7.608], [1.874, 2.739, 7.526], [1.922, 8.062, 7.827], [5.676, 7.913, 7.737], [1.9, 1.045, 9.127], [7.496, 10.683, 9.346], [4.046, 10.92, 9.361], [7.596, 5.597, 9.406], [3.726, 5.542, 9.444], [5.892, 1.561, 9.567], [5.642, 6.757, 9.762], [1.865, 6.866, 9.89], [0.257, 3.808, 10.981], [3.735, 3.223, 11.094], [1.518, 1.884, 11.152], [7.41, 9.603, 11.464], [4.287, 10.398, 11.642], [5.907, 2.954, 11.869], [0.978, 7.987, 12.792], [5.7, 8.737, 12.854], [6.094, 0.686, 12.857], [0.626, 5.006, 12.894], [3.346, 1.446, 12.912], [3.6, 4.374, 13.002], [3.332, 8.337, 13.44], [0.9, 1.114, 13.41], [5.916, 4.76, 13.558], [6.955, 6.835, 14.032], [2.339, 6.235, 14.047], [1.898, 3.194, 14.149], [7.444, 9.814, 14.177], [4.892, 2.624, 14.224], [4.418, 10.361, 14.26], [7.21, 2.92, 14.815], [4.647, 6.506, 14.818], [2.109, 10.102, 14.867], [1.062, 7.961, 15.428], [0.632, 5.065, 15.44], [5.719, 8.62, 15.464], [3.169, 1.449, 15.477], [6.16, 0.793, 15.483], [3.6, 4.393, 15.492], [3.382, 8.306, 16.046], [0.855, 1.128, 16.066], [5.942, 4.714, 16.096], [4.874, 2.612, 16.814], [7.411, 9.799, 16.799], [2.323, 6.208, 16.794], [1.909, 3.221, 16.802], [4.455, 10.401, 16.821], [6.99, 6.821, 16.788], [7.205, 2.913, 17.483], [2.119, 10.102, 17.485], [4.656, 6.516, 17.471], [3.589, 4.434, 18.119], [6.132, 0.839, 18.131], [1.052, 8.027, 18.104], [3.191, 1.398, 18.129], [5.732, 8.589, 18.122], [0.649, 4.997, 18.106], [5.929, 4.713, 18.761], [0.85, 1.119, 18.771], [3.388, 8.31, 18.767], [1.895, 3.236, 19.4], [4.441, 10.42, 19.432], [6.978, 6.835, 19.394], [4.883, 2.596, 19.417], [7.426, 9.784, 19.424], [2.342, 6.196, 19.39], [4.66, 6.517, 20.032], [7.202, 2.91, 20.038], [2.121, 10.107, 20.046], [3.598, 4.406, 20.718], [6.14, 0.813, 20.753], [1.054, 8.009, 20.732], [0.636, 5.019, 20.699], [3.183, 1.423, 20.749], [5.725, 8.615, 20.742], [5.929, 4.714, 21.424], [0.846, 1.112, 21.453], [3.39, 8.327, 21.441], [2.327, 6.227, 22.01], [4.871, 2.62, 22.054], [7.384, 9.81, 22.101], [1.916, 3.203, 22.044], [4.492, 10.386, 22.108], [6.988, 6.815, 22.039]]}, "structure_relaxed_in_r2scan": {"lattice_angstrom": [[7.62, 0.0, 0.0], [0.0, 10.776, 0.0], [2.179, 2.01, 40.104]], "species": ["V", "V", "V", "Si", "Si", "Si", "Si", "Si", "Si", "Si", "Si", "Si", "V", "V", "V", "V", "V", "V", "Si", "S", "Si", "S", "Zn", "S", "S", "Zn", "S", "Zn", "Zn", "Zn", "S", "S", "S", "S", "Zn", "Zn", "S", "S", "Zn", "Zn", "S", "S", "Zn", "Zn", "Zn", "Zn", "Zn", "Zn", "S", "S", "S", "S", "S", "S", "S", "S", "Zn", "Zn", "Zn", "Zn", "S", "S", "S", "S", "Zn", "Zn", "Zn", "Zn", "S", "S", "S", "S", "Zn", "Zn", "Zn", "Zn", "S", "S", "S", "S", "Zn", "Zn", "Zn", "Zn", "S", "S", "S", "S", "Zn", "Zn", "Zn", "Zn", "S", "S", "S", "S", "Zn", "Zn", "Zn", "Zn", "S", "S", "S", "S", "Zn", "Zn", "Zn", "Zn", "S", "S", "S", "S", "Zn", "Zn", "Zn", "Zn", "S", "Zn", "Zn", "Zn", "Zn", "S", "S", "S", "S", "S", "Zn", "S", "S", "V", "V", "V", "V", "V", "V", "V", "Si", "Si", "Si", "Si", "Si", "Si", "Si", "Si", "Si", "V", "V", "V", "Si", "Si", "Si", "Si", "Si", "Si", "Si", "Si", "Si", "V", "V", "V", "V", "V", "V", "Si", "Si", "Si", "Si", "Si", "Si", "Si", "Si", "Si", "V", "V", "V", "Si", "Si", "Si", "Si", "Si", "Si", "Si", "Si", "Si", "V", "V", "V", "V", "V", "V", "Si", "Si", "Si", "Si", "Si", "Si", "Si", "Si", "Si"], "cartesian_positions_angstrom": [[2.478, 4.52, -17.425], [4.995, 0.908, -17.373], [7.559, 8.109, -17.294], [6.015, 3.032, -16.834], [6.539, 5.912, -16.719], [1.451, 2.403, -16.735], [0.987, 10.277, -16.717], [3.501, 6.611, -16.556], [4.004, 9.532, -16.539], [3.755, 2.691, -16.137], [1.18, 6.213, -16.087], [6.326, 9.984, -16.052], [0.096, 4.052, -15.514], [5.362, 7.704, -15.408], [2.642, 0.615, -15.381], [2.159, 8.397, -15.372], [4.857, 4.793, -15.364], [7.415, 1.356, -15.364], [2.403, 4.277, -14.87], [7.482, 8.412, -14.836], [5.039, 0.935, -14.763], [6.085, 3.041, -13.997], [3.704, 9.84, -13.597], [1.389, 1.129, -13.543], [5.573, 6.474, -13.366], [0.265, 5.552, -13.324], [2.05, 7.087, -13.18], [3.581, 5.398, -13.019], [1.78, 2.502, -11.589], [5.815, 3.005, -11.474], [7.538, 9.448, -11.5], [3.864, 9.425, -11.366], [0.156, 4.187, -11.38], [3.698, 3.91, -11.314], [1.832, 8.267, -11.211], [5.758, 8.065, -11.307], [5.761, 1.449, -9.667], [1.861, 1.304, -9.581], [7.565, 10.71, -9.602], [3.858, 10.897, -9.556], [5.694, 6.653, -9.487], [1.931, 6.771, -9.437], [3.76, 5.344, -9.452], [0.055, 5.424, -9.423], [1.892, 2.647, -7.657], [5.726, 2.684, -7.667], [5.705, 8.086, -7.622], [1.92, 8.153, -7.574], [3.836, 9.488, -7.656], [7.599, 9.444, -7.624], [0.012, 4.023, -7.585], [3.797, 3.994, -7.578], [5.709, 6.735, -5.718], [5.719, 1.358, -5.734], [1.91, 6.747, -5.709], [1.903, 1.336, -5.72], [-0.008, 0.001, -5.715], [0.003, 5.398, -5.703], [3.82, 0.007, -5.714], [3.806, 5.386, -5.707], [0.0, 9.429, -3.81], [0.0, 4.041, -3.81], [3.81, 9.429, -3.81], [3.81, 4.041, -3.81], [1.905, 2.694, -3.81], [1.905, 8.082, -3.81], [5.715, 2.694, -3.81], [5.715, 8.082, -3.81], [1.905, 1.347, -1.905], [1.905, 6.735, -1.905], [5.715, 1.347, -1.905], [5.715, 6.735, -1.905], [3.81, 5.388, -1.905], [3.81, 0.0, -1.905], [7.62, 5.388, -1.905], [7.62, 0.0, -1.905], [3.81, 4.041, 0.0], [3.81, 9.429, 0.0], [0.0, 4.041, 0.0], [0.0, 9.429, 0.0], [5.715, 8.082, 0.0], [5.715, 2.694, 0.0], [1.905, 8.082, 0.0], [1.905, 2.694, 0.0], [5.715, 6.735, 1.905], [5.715, 1.347, 1.905], [1.905, 6.735, 1.905], [1.905, 1.347, 1.905], [0.0, 0.0, 1.905], [0.0, 5.388, 1.905], [3.81, 0.0, 1.905], [3.81, 5.388, 1.905], [0.0, 9.429, 3.81], [0.0, 4.041, 3.81], [3.81, 9.429, 3.81], [3.81, 4.041, 3.81], [1.905, 2.694, 3.81], [1.905, 8.082, 3.81], [5.715, 2.694, 3.81], [5.715, 8.082, 3.81], [1.906, 1.315, 5.666], [1.931, 6.787, 5.763], [5.716, 1.361, 5.746], [5.702, 6.72, 5.706], [3.795, 5.398, 5.693], [3.826, -0.026, 5.732], [0.027, 5.46, 5.645], [-0.015, -0.018, 5.718], [7.566, 9.28, 7.539], [0.038, 4.131, 7.529], [3.875, 9.381, 7.638], [3.791, 4.054, 7.609], [5.77, 2.791, 7.612], [1.878, 2.724, 7.527], [1.93, 8.072, 7.786], [5.682, 7.913, 7.726], [1.912, 1.043, 9.128], [7.51, 10.666, 9.333], [4.058, 10.904, 9.367], [7.604, 5.589, 9.348], [3.732, 5.57, 9.35], [5.909, 1.544, 9.563], [5.653, 6.735, 9.73], [1.876, 6.849, 9.79], [0.281, 3.837, 10.959], [3.748, 3.202, 11.129], [1.501, 1.874, 11.156], [7.427, 9.569, 11.442], [4.277, 10.386, 11.638], [5.942, 2.992, 11.897], [0.976, 8.053, 12.829], [5.73, 8.738, 12.873], [6.043, 0.717, 12.828], [0.627, 4.996, 12.902], [3.357, 1.441, 12.93], [3.563, 4.392, 13.01], [3.363, 8.327, 13.511], [0.879, 1.122, 13.416], [5.898, 4.777, 13.591], [6.96, 6.833, 14.062], [2.316, 6.258, 14.067], [1.896, 3.18, 14.161], [7.422, 9.86, 14.191], [4.888, 2.65, 14.222], [4.428, 10.359, 14.268], [7.207, 2.938, 14.829], [4.629, 6.509, 14.844], [2.106, 10.116, 14.854], [1.052, 7.973, 15.44], [0.625, 5.076, 15.453], [5.72, 8.626, 15.473], [3.168, 1.458, 15.486], [6.138, 0.812, 15.492], [3.587, 4.396, 15.494], [3.372, 8.319, 16.073], [0.844, 1.135, 16.076], [5.924, 4.719, 16.104], [4.87, 2.622, 16.831], [7.41, 9.807, 16.807], [2.319, 6.226, 16.803], [1.897, 3.228, 16.809], [4.441, 10.414, 16.829], [6.977, 6.826, 16.796], [7.196, 2.923, 17.509], [2.112, 10.112, 17.515], [4.649, 6.522, 17.501], [3.58, 4.437, 18.134], [6.123, 0.842, 18.149], [1.035, 8.032, 18.128], [3.187, 1.413, 18.146], [5.725, 8.604, 18.136], [0.64, 5.012, 18.121], [5.923, 4.72, 18.79], [0.843, 1.129, 18.798], [3.382, 8.32, 18.788], [1.888, 3.248, 19.426], [4.434, 10.43, 19.456], [6.965, 6.844, 19.422], [4.875, 2.6, 19.439], [7.415, 9.788, 19.443], [2.33, 6.205, 19.416], [4.646, 6.526, 20.059], [7.195, 2.913, 20.072], [2.113, 10.115, 20.07], [3.599, 4.413, 20.741], [6.141, 0.814, 20.79], [1.048, 8.012, 20.757], [0.626, 5.034, 20.728], [3.172, 1.434, 20.772], [5.709, 8.625, 20.774], [5.923, 4.717, 21.442], [0.844, 1.118, 21.49], [3.38, 8.33, 21.476], [2.321, 6.215, 22.051], [4.862, 2.622, 22.088], [7.379, 9.796, 22.142], [1.908, 3.223, 22.08], [4.485, 10.396, 22.155], [6.974, 6.837, 22.079]]}}, {"contact_face": "(10-10)", "contact_strains_percent": [4.3, 3.0], "area_angstrom2": 61.6, "formula": "S42Si42V24Zn37", "electron_barrier_eV": 1.93, "hole_barrier_eV": 1.43, "interface_energy_J_per_m2": 1.57, "rough_electron_barriers_at_the_semiconductors_upper_and_lower_faces_from_the_field_in_its_middle_eV": [1.75, 2.11], "k_mesh": [4, 4, 1], "largest_force_eV_per_angstrom": 0.048, "relaxation_settled": true, "thickest_mixed_layer_angstrom": 0.0, "contact_atoms": 66, "contact_atoms_over_3.6_angstrom_from_the_semiconductors": 47, "structure_from_the_learned_potential": {"lattice_angstrom": [[3.81, 5.388, 0.0], [-7.62, 5.388, 0.0], [-3.955, 1.206, 39.921]], "species": ["Si", "Si", "Si", "Si", "Si", "Si", "V", "V", "V", "V", "Si", "Si", "Si", "Si", "Si", "Si", "V", "V", "Zn", "S", "S", "S", "S", "S", "S", "Zn", "Zn", "Zn", "Zn", "Zn", "Zn", "S", "S", "S", "S", "S", "S", "Zn", "Zn", "Zn", "S", "S", "S", "Zn", "Zn", "Zn", "S", "S", "S", "Zn", "Zn", "Zn", "S", "S", "S", "Zn", "Zn", "Zn", "S", "S", "S", "Zn", "Zn", "Zn", "S", "S", "S", "Zn", "Zn", "Zn", "S", "S", "S", "Zn", "Zn", "Zn", "S", "S", "S", "Zn", "Zn", "Zn", "S", "S", "S", "Zn", "Zn", "Zn", "Zn", "Zn", "Zn", "S", "S", "S", "S", "S", "S", "V", "V", "V", "V", "Si", "Si", "Si", "Si", "Si", "Si", "V", "V", "Si", "Si", "Si", "Si", "Si", "Si", "V", "V", "V", "V", "Si", "Si", "Si", "Si", "Si", "Si", "V", "V", "Si", "Si", "Si", "Si", "Si", "Si", "V", "V", "V", "V", "Si", "Si", "Si", "Si", "Si", "Si", "V", "V"], "cartesian_positions_angstrom": [[-4.026, 4.149, -15.661], [-3.428, 9.157, -15.64], [-0.208, 1.483, -15.637], [0.388, 6.446, -15.628], [-1.825, 5.304, -14.962], [-5.617, 8.008, -14.942], [2.305, 5.071, -14.339], [-5.918, 5.533, -14.307], [-1.539, 7.786, -14.307], [-2.112, 2.838, -14.276], [0.129, 4.004, -13.576], [-3.725, 6.692, -13.493], [-0.095, 1.425, -13.147], [-4.008, 4.25, -13.129], [0.287, 6.52, -13.114], [-3.473, 9.177, -13.052], [-1.723, 5.227, -12.404], [-5.739, 8.091, -12.292], [-1.918, 2.401, -11.45], [-0.022, 3.917, -11.152], [-3.521, 4.098, -11.044], [-3.952, 9.083, -10.999], [-5.774, 6.794, -9.782], [-1.839, 6.799, -9.69], [1.904, 6.668, -9.445], [-3.77, 10.812, -9.444], [-3.807, 5.671, -9.34], [-0.054, 5.441, -9.326], [-5.716, 8.055, -7.761], [-1.87, 8.084, -7.726], [-1.936, 2.733, -7.604], [-3.818, 4.108, -7.597], [-3.799, 9.402, -7.597], [0.003, 4.006, -7.546], [-1.896, 6.765, -5.752], [-5.718, 6.761, -5.769], [-1.908, 1.349, -5.715], [-3.808, 5.421, -5.688], [-7.61, 5.388, -5.715], [-0.007, 5.405, -5.688], [-3.81, 4.041, -3.81], [-3.81, 9.429, -3.81], [0.0, 4.041, -3.81], [-1.905, 8.082, -3.81], [-5.715, 8.082, -3.81], [-1.905, 2.694, -3.81], [-1.905, 6.735, -1.905], [-5.715, 6.735, -1.905], [-1.905, 1.347, -1.905], [-3.81, 5.388, -1.905], [-3.81, 10.776, -1.905], [0.0, 5.388, -1.905], [-3.81, 4.041, 0.0], [-3.81, 9.429, 0.0], [0.0, 4.041, 0.0], [-1.905, 8.082, 0.0], [-5.715, 8.082, 0.0], [-1.905, 2.694, 0.0], [-1.905, 6.735, 1.905], [-5.715, 6.735, 1.905], [-1.905, 1.347, 1.905], [-3.81, 5.388, 1.905], [-7.62, 5.388, 1.905], [0.0, 5.388, 1.905], [-3.81, 4.041, 3.81], [-3.81, 9.429, 3.81], [0.0, 4.041, 3.81], [-1.905, 8.082, 3.81], [-5.715, 8.082, 3.81], [-1.905, 2.694, 3.81], [-1.907, 6.719, 5.695], [-5.716, 6.727, 5.703], [-1.906, 1.326, 5.69], [-3.814, 5.372, 5.73], [-7.616, 5.371, 5.736], [-0.004, 5.37, 5.732], [-3.814, 4.035, 7.656], [-0.013, 4.047, 7.674], [-3.799, 9.43, 7.681], [-5.72, 8.092, 7.581], [-1.907, 2.683, 7.568], [-1.903, 8.068, 7.577], [1.913, 6.664, 9.432], [-1.938, 6.718, 9.473], [-5.702, 6.754, 9.478], [-3.834, 5.356, 9.617], [-3.773, 10.783, 9.612], [-0.024, 5.365, 9.644], [-1.902, 2.77, 11.164], [-1.885, 8.218, 11.228], [1.91, 2.831, 11.308], [-3.775, 3.995, 11.551], [-0.004, 4.01, 11.604], [-3.793, 9.543, 11.727], [-5.174, 6.538, 12.752], [-1.726, 6.498, 12.861], [1.66, 6.554, 12.885], [0.098, 5.153, 13.951], [3.346, 5.317, 13.986], [-3.457, 7.625, 14.024], [-0.242, 7.928, 14.027], [-1.955, 3.831, 14.724], [-5.832, 6.494, 14.787], [-2.202, 9.439, 15.194], [2.097, 3.597, 15.196], [1.559, 6.773, 15.358], [-1.67, 6.275, 15.379], [-0.05, 2.476, 15.968], [-3.867, 5.159, 15.996], [3.479, 5.333, 16.528], [-3.605, 7.692, 16.537], [0.231, 4.986, 16.561], [-0.336, 8.046, 16.582], [-1.958, 3.821, 17.213], [-5.764, 6.517, 17.269], [1.543, 6.735, 17.908], [-2.266, 9.432, 17.86], [-1.648, 6.29, 17.911], [2.152, 3.604, 17.858], [-0.055, 2.475, 18.55], [-3.862, 5.158, 18.555], [-0.4, 8.102, 19.199], [3.409, 5.411, 19.181], [0.29, 4.924, 19.196], [-3.517, 7.616, 19.185], [-1.959, 3.818, 19.825], [-5.773, 6.514, 19.824], [1.565, 6.713, 20.449], [-2.252, 9.411, 20.434], [-1.672, 6.313, 20.449], [2.14, 3.618, 20.433], [-3.864, 5.169, 21.08], [-0.051, 2.472, 21.088], [-0.364, 8.097, 21.754], [3.446, 5.393, 21.751], [-3.559, 7.632, 21.751], [0.256, 4.931, 21.755], [-1.958, 3.82, 22.43], [-5.773, 6.51, 22.429], [-2.303, 9.454, 23.064], [1.507, 6.767, 23.065], [-1.611, 6.264, 23.059], [2.189, 3.56, 23.066], [-3.866, 5.172, 23.677], [-0.056, 2.471, 23.727]]}, "structure_relaxed_in_r2scan": {"lattice_angstrom": [[3.81, 5.388, 0.0], [-7.62, 5.388, 0.0], [-3.963, 1.188, 40.002]], "species": ["Si", "Si", "Si", "Si", "Si", "Si", "V", "V", "V", "V", "Si", "Si", "Si", "Si", "Si", "Si", "V", "V", "Zn", "S", "S", "S", "S", "S", "S", "Zn", "Zn", "Zn", "Zn", "Zn", "Zn", "S", "S", "S", "S", "S", "S", "Zn", "Zn", "Zn", "S", "S", "S", "Zn", "Zn", "Zn", "S", "S", "S", "Zn", "Zn", "Zn", "S", "S", "S", "Zn", "Zn", "Zn", "S", "S", "S", "Zn", "Zn", "Zn", "S", "S", "S", "Zn", "Zn", "Zn", "S", "S", "S", "Zn", "Zn", "Zn", "S", "S", "S", "Zn", "Zn", "Zn", "S", "S", "S", "Zn", "Zn", "Zn", "Zn", "Zn", "Zn", "S", "S", "S", "S", "S", "S", "V", "V", "V", "V", "Si", "Si", "Si", "Si", "Si", "Si", "V", "V", "Si", "Si", "Si", "Si", "Si", "Si", "V", "V", "V", "V", "Si", "Si", "Si", "Si", "Si", "Si", "V", "V", "Si", "Si", "Si", "Si", "Si", "Si", "V", "V", "V", "V", "Si", "Si", "Si", "Si", "Si", "Si", "V", "V"], "cartesian_positions_angstrom": [[-4.002, 4.181, -15.703], [-3.441, 9.153, -15.688], [-0.174, 1.499, -15.673], [0.374, 6.454, -15.638], [-1.818, 5.327, -15.018], [-5.619, 8.019, -15.013], [2.338, 5.076, -14.369], [-5.894, 5.54, -14.363], [-1.558, 7.817, -14.371], [-2.11, 2.867, -14.29], [0.135, 4.038, -13.655], [-3.721, 6.706, -13.561], [-0.036, 1.479, -13.18], [-4.004, 4.242, -13.157], [0.218, 6.599, -13.111], [-3.471, 9.23, -13.086], [-1.718, 5.184, -12.474], [-5.694, 8.182, -12.414], [-1.935, 2.378, -11.457], [-0.053, 3.924, -11.182], [-3.502, 4.135, -11.076], [-3.99, 9.102, -11.038], [-5.784, 6.783, -9.731], [-1.854, 6.823, -9.642], [1.892, 6.654, -9.454], [-3.764, 10.802, -9.402], [-3.816, 5.681, -9.314], [-0.083, 5.432, -9.33], [-5.729, 8.033, -7.737], [-1.87, 8.087, -7.694], [-1.935, 2.726, -7.605], [-3.813, 4.094, -7.59], [-3.816, 9.385, -7.577], [-0.002, 4.0, -7.542], [-1.898, 6.758, -5.734], [-5.722, 6.746, -5.745], [-1.911, 1.346, -5.714], [-3.809, 5.417, -5.684], [-7.617, 5.386, -5.709], [-0.009, 5.402, -5.686], [-3.81, 4.041, -3.81], [-3.81, 9.429, -3.81], [0.0, 4.041, -3.81], [-1.905, 8.082, -3.81], [-5.715, 8.082, -3.81], [-1.905, 2.694, -3.81], [-1.905, 6.735, -1.905], [-5.715, 6.735, -1.905], [-1.905, 1.347, -1.905], [-3.81, 5.388, -1.905], [-3.81, 10.776, -1.905], [0.0, 5.388, -1.905], [-3.81, 4.041, 0.0], [-3.81, 9.429, 0.0], [0.0, 4.041, 0.0], [-1.905, 8.082, 0.0], [-5.715, 8.082, 0.0], [-1.905, 2.694, 0.0], [-1.905, 6.735, 1.905], [-5.715, 6.735, 1.905], [-1.905, 1.347, 1.905], [-3.81, 5.388, 1.905], [-7.62, 5.388, 1.905], [0.0, 5.388, 1.905], [-3.81, 4.041, 3.81], [-3.81, 9.429, 3.81], [0.0, 4.041, 3.81], [-1.905, 8.082, 3.81], [-5.715, 8.082, 3.81], [-1.905, 2.694, 3.81], [-1.904, 6.716, 5.688], [-5.711, 6.734, 5.704], [-1.901, 1.324, 5.683], [-3.813, 5.377, 5.721], [-7.609, 5.375, 5.73], [-0.0, 5.37, 5.73], [-3.81, 4.034, 7.632], [-0.008, 4.045, 7.662], [-3.787, 9.436, 7.666], [-5.71, 8.106, 7.573], [-1.903, 2.692, 7.545], [-1.898, 8.07, 7.56], [1.918, 6.669, 9.396], [-1.928, 6.71, 9.445], [-5.687, 6.771, 9.471], [-3.827, 5.358, 9.585], [-3.761, 10.802, 9.596], [-0.011, 5.364, 9.639], [-1.891, 2.772, 11.13], [-1.901, 8.21, 11.202], [1.932, 2.86, 11.287], [-3.781, 3.992, 11.495], [-0.002, 4.018, 11.597], [-3.78, 9.584, 11.679], [-5.134, 6.545, 12.764], [-1.742, 6.515, 12.872], [1.663, 6.596, 12.881], [0.144, 5.173, 13.997], [3.302, 5.346, 14.015], [-3.477, 7.588, 14.061], [-0.275, 7.918, 14.086], [-1.95, 3.83, 14.719], [-5.869, 6.489, 14.781], [-2.205, 9.435, 15.181], [2.093, 3.601, 15.223], [1.569, 6.796, 15.364], [-1.671, 6.253, 15.401], [-0.06, 2.447, 15.998], [-3.864, 5.178, 15.998], [3.471, 5.314, 16.551], [-3.612, 7.703, 16.562], [0.237, 4.974, 16.572], [-0.35, 8.052, 16.602], [-1.957, 3.817, 17.226], [-5.766, 6.508, 17.279], [1.552, 6.736, 17.926], [-2.257, 9.421, 17.878], [-1.659, 6.28, 17.936], [2.137, 3.599, 17.88], [-0.056, 2.46, 18.589], [-3.864, 5.162, 18.59], [-0.402, 8.105, 19.216], [3.413, 5.4, 19.198], [0.278, 4.918, 19.21], [-3.523, 7.607, 19.207], [-1.966, 3.812, 19.852], [-5.774, 6.511, 19.861], [1.571, 6.71, 20.472], [-2.249, 9.412, 20.462], [-1.673, 6.304, 20.478], [2.128, 3.61, 20.461], [-3.87, 5.168, 21.121], [-0.057, 2.468, 21.121], [-0.364, 8.088, 21.787], [3.45, 5.381, 21.774], [-3.557, 7.64, 21.792], [0.253, 4.934, 21.777], [-1.958, 3.819, 22.447], [-5.772, 6.51, 22.451], [-2.3, 9.448, 23.102], [1.503, 6.761, 23.085], [-1.618, 6.263, 23.096], [2.185, 3.565, 23.088], [-3.868, 5.171, 23.704], [-0.06, 2.469, 23.765]]}}], "notes_on_the_results": {"notes": ["in cells 1 and 2 the two interfaces together are rich in the semiconductor's anions, as the search could choose among a face's endings and add atoms; a real contact with fewer to draw on could have another barrier", "the search could add or remove atoms at the chemical potentials given, as if from a reservoir, and the interface energy includes what that gained; had the two crystals been their only source, with pure elements left over, the same cells would give 2.61 J/m², or less if those elements reacted in turn", "the calculated gap is 0.2 to 0.4 eV narrower than the measured one"]}, "run_times": ["structure search with the learned potential PET-MAD, 3 runs (145 to 238 atoms): 805 to 1,024 s each on 16 vCPUs (AMD EPYC).", "r²SCAN relaxation in our DFT code, 2 runs (145 to 199 atoms): 230 to 394 s each on 16 vCPUs (AMD EPYC, Intel Xeon).", "r²SCAN single point in our DFT code (199 atoms): 466 s on 60 vCPUs (AMD EPYC).", "r²SCAN single point in our DFT code (145 atoms): 281 s on 16 vCPUs (AMD EPYC)."]}